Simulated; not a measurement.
{"formula": "Na8SnSi6O18", "space_group": "R-3m", "property": "band gap", "method": {"name": "HSE06, without phonons or spin–orbit coupling, but for the values that name the coupling", "program": "dft"}, "notes": ["The change that spin–orbit coupling makes to the gap is from HSE06 made self-consistent with it.", "Coordinates of k are in the reciprocal axes of the conventional cell."], "structure": {"cell": {"a": 10.195, "c": 13.205}, "sites": [["Na", "6c", 0, 0, 0.2433], ["Na", "9d", 0.5, 0, 0.5], ["Na", "9e", 0.5, 0, 0], ["Sn", "3a", 0, 0, 0], ["Si", "18h", 0.1522, 0.8478, 0.5692], ["O", "18g", 0.2578, 0, 0.5], ["O", "18h", 0.0894, 0.9106, 0.099], ["O", "18h", 0.1125, 0.8875, 0.6761]], "relaxed_in": "r²SCAN", "starting_structure": "a calculated one from the Materials Project"}, "values": {"band_gap_eV": 5.96, "gap_type": "indirect", "valence_top_at": "zone-boundary point k = (0, 0, 1.5)", "conduction_bottom_at": "Γ", "least_direct_gap_eV": 6.05, "least_direct_gap_at": "Γ", "band_gap_with_spin_orbit_eV": 5.96, "least_direct_gap_with_spin_orbit_eV": 6.05}, "ground_state": {"method": "r²SCAN", "program": "dft", "energy_above_hull_meV_per_atom": 0, "band_gap_eV": 4.87, "band_gap_with_spin_orbit_eV": 4.87, "magnetic_order": "none"}, "notes_on_the_results": {"on_the_method": {"known_error": "In our tests on crystals other than halides to which it gave 4 to 6 eV, HSE06 missed 14 measured band gaps by 0.4 eV on average, nearly always too narrow, and 28 edges of absorption by as much, either way."}}, "run_times": {"this_property": ["HSE06 single point with band energies, 2 runs (33 atoms, 3×3×3 k-mesh): 34 s (bands at 3 k-points) and 34 s (bands at 1 k-point) on 16 vCPUs (AMD EPYC).", "HSE06+SOC single point with band energies (33 atoms, 3×3×3 k-mesh, bands at 1 k-point): 2.9 min on 32 vCPUs (AMD EPYC).", "Together these used 1.9 vCPU-hours."]}}